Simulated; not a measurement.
{"formula": "RaZrN2", "space_group": "P4/nmm", "property": "spin–orbit splittings at the band edges", "method": {"name": "r²SCAN with spin–orbit coupling", "program": "dft", "known_error": "In our tests on 11 semiconductors with no atom heavier than tellurium, r²SCAN's split-off energies were typically 5% under the measured ones (in Carrier and Wei, arXiv:cond-mat/0403409), while its gaps are usually too narrow, and its spin splittings have had only one test against measurement (Sakano et al., arXiv:1205.3005)."}, "notes": ["The bands, and so the gap, were made self-consistent with spin–orbit coupling, with no atom moved.", "The crystal has an inversion, which with time reversal keeps every level twofold, so no band's spins are split.", "The remaining notes are on the crystal's structure and ground state.", "Nearly all the compounds of Ra from which the hull is built are copies of like elements' compounds, so a missing competing phase is likelier than usual.", "The gap in r²SCAN is typically 20 to 30% too narrow, by our tests."], "structure": {"origin_choice": 2, "cell": {"a": 4.212, "c": 8.61}, "sites": [["Ra", "2c", 0.25, 0.25, 0.3451], ["Zr", "2c", 0.25, 0.25, 0.9161], ["N", "2a", 0.75, 0.25, 0], ["N", "2c", 0.25, 0.25, 0.6855]], "relaxed_in": "r²SCAN", "starting_structure": "a guess, made by putting other elements into another crystal's structure, with its cell estimated from like compounds, by learned potentials and a fit to DFT's volumes"}, "values": {"r²SCAN_gap_without_the_coupling_eV": 1.32, "r²SCAN_gap_with_the_coupling_eV": 1.28, "valence_top_at": "A", "conduction_bottom_at": "Γ", "valence_spin_splitting_meV": 0, "valence_spin_splitting_coefficient_α_eV_Å": 0, "conduction_spin_splitting_meV": 0, "conduction_spin_splitting_coefficient_α_eV_Å": 0}, "ground_state": {"method": "r²SCAN", "program": "dft", "energy_above_hull_meV_per_atom": 0, "magnetic_order": "none"}, "notes_on_the_results": {"notes": ["Without the coupling, neither edge is a threefold level that lies clear of the other bands, so no split-off energy is given."]}, "run_times": {"this_property": ["r²SCAN+SOC single point with band energies (8 atoms, 64 k-points, with a search for the band edges over many further k-points): 68 s on 16 vCPUs (Intel Xeon)."]}}